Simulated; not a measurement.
{"property": "binding of a point defect to a dislocation", "host": "GaN", "host_structure": "wurtzite", "dislocation": "perfect basal screw dislocation", "burgers_vector": "1/3⟨11-20⟩, 3.18 Å long", "line": "⟨11-20⟩", "form": "shuffle set, in the middle of a six-membered ring (rings as seen along the line)", "defect": "As in place of N", "series": ["Substitutes for N, and its vacancy, at the perfect basal screw dislocation (shuffle set) in GaN, by defect", "As in place of N at the dislocations of GaN, by dislocation"], "definition": "The defect's energy in the perfect crystal less that at its best place found at the core, each over the same cell without it, so that a positive value means attraction. The defect is defined by the atoms added and removed, and may take any shape. The main value has the Fermi level at the middle of each method's own gap, and on each side the charge that HSE06 makes stable there, among those found. The cores' own bands keep their filling.", "cell": "A periodic cell of 576 atoms, 12.7 Å long along the line, has two straight dislocations of opposite sign. Each lies 16 Å from the nearest other, and the cell was strained to cancel its mean stress, except along the line. They were begun undissociated, and the cell is too small for widely split partials. One dislocation takes the defect.", "method": "Plane-wave PAW DFT in our DFT code, at 0 K, with no vibrations or spin–orbit coupling. Every run has a cutoff of 330 eV (the middle of its fade, and below the program's default for many elements) and Gaussian smearing of 0.01 eV. r²SCAN relaxed the structures, at its own lattice. The values in HSE06 and a dielectric-dependent r²SCAN hybrid (18.4% exact exchange, which is 1/ε∞ in r²SCAN) are single points on those. Each supercell's energy follows our DFT code's search for lower electronic states, magnetic ones included. The reference is a perfect supercell of 576 atoms with the same length along the line. Forces are under 0.02 eV/Å, at the k-point (¼, ¼, ¼). Charged cells have Kumagai and Oba's correction, with r²SCAN's static permittivity (a mean of 9.9), and the two cells are aligned by the potential at the atoms farthest from the cores. A charge counts only where our own test finds its carriers bound to the defect, and not spread through the cell or along a core. A carrier that only a hybrid's own relaxation would trap is missed.", "search": "At the core the learned potential PET-MAD made 58 relaxations, from unlike sites and from random leaps. At each charge of the main search another learned potential relaxed 38 starts. DFT relaxed 17 structures: the lowest of those and some sites picked for their strain or bonding, and at other charges its own lowest. The perfect crystal was searched likewise, with 5 in DFT.", "known_errors": "This kind of calculation missed its small check against measurements. In Si, r²SCAN binds neutral O 44% and neutral B 90% more strongly than measured, and neutral Au 53% more weakly, though measurements average over sites. A weaker check of sites, mostly against images of nitride alloys, passed with 9 of 10: in eight cases in GaN, AlN and diamond (four from one experiment) r²SCAN puts the solute on the observed side of the core, as its size alone would, and in GaN it picks the dislocation that gathers more Al, but not the one that gathers more Mg. Binding energies in other hosts, and the charge levels, are unchecked. In 15 repeats, a cell with 1.8 times the atoms changed r²SCAN's binding by 0.025 eV (3%) on average, and by up to 0.08 eV (20%) for a charged dopant in GaAs. In 5, a longer line changed it by 0.016 eV (1%) on average. In 29 random cases, two searches from different seeds, one twice as wide and neither with exchanges of atoms, gave main values within 0.05 eV in 25. For a vacancy and an interstitial in SiC they differed by 0.6 and 0.7 eV (19 and 66%). In 6 cases the energy at some charge differed by over 0.1 eV, so the other charges and the levels are less sure. On 67 bindings in 14 semiconductors, r²SCAN in VASP differed by 0.024 eV (2%) on average, and at most by 0.18 eV (43%), for Cu in InP. That leaves out five in which VASP ended in another spin state, and those in which it gave no value. In 58 tests of r²SCAN, PBEsol and RPBE on small cells, these settings gave forces within 0.5% of those at 600 eV with the default cores.", "charge": {"at_the_core": 0, "in_the_perfect_crystal": 0}, "binding_energy_eV": {"r²SCAN": 1.28, "HSE06": 1.35, "dielectric-dependent r²SCAN hybrid": 1.33}, "agreement": "All find attraction. They span 0.07 eV, or 5% of their mean size.", "by_charge": {"+3": {"r²SCAN at the core": "1 N at 1.90 Å, 1.0 μB", "r²SCAN in the perfect crystal": "not calculated"}, "+2": {"r²SCAN at the core": "1 N + 3 Ga at 1.93–2.40 Å, 0.0 μB", "r²SCAN in the perfect crystal": "leaves holes in a band"}, "+1": {"r²SCAN at the core": "4 Ga + 2 N at 2.36–2.87 Å, 1.0 μB", "r²SCAN in the perfect crystal": "4 Ga at 2.27–2.31 Å, 1.0 μB", "binding_eV": {"r²SCAN": 1.87, "HSE06": 2.07}}, "0": {"r²SCAN at the core": "4 Ga at 2.31–2.34 Å, 0.0 μB", "r²SCAN in the perfect crystal": "4 Ga at 2.25–2.26 Å, 0.0 μB", "binding_eV": {"r²SCAN": 1.28, "HSE06": 1.35}}, "−2": {"r²SCAN at the core": "not calculated", "r²SCAN in the perfect crystal": "leaves electrons in a band"}}, "charge_levels": {"about": "Transitions between the charges that count, in eV above the perfect crystal's valence edge, so with no shallow, hydrogen-like ones. HSE06 has only the charges that r²SCAN makes stable, or nearly so, in or near its gap, at the core or in the crystal. The core's are given only within the window in which the clean core stays neutral, as judged by the clean array's bands and by opening a bond to trap two carriers, with like trials of one. Here it's narrowed by a deeper trap, which separate runs found by relaxing a guest's charged form without the guest.", "r²SCAN": {"crystal's_gap": 2.37, "in_the_perfect_crystal": {"+1/0": 0.07}, "window": [0.16, 2.15], "at_the_core": {"+2/0": 0.68}, "binding_eV_with_the_Fermi_level_at_the_window's_ends": [2.33, 1.28]}, "HSE06": {"crystal's_gap": 3.21, "in_the_perfect_crystal": {"+1/0": 0.38}, "window": [0.24, 2.98], "at_the_core": {"+3/+2": 0.48, "+2/0": 1.26}, "binding_eV_with_the_Fermi_level_at_the_window's_ends": [3.49, 1.35]}}, "by_place": {"about": "r²SCAN's binding at each unlike place that it relaxed, with the charge 0 there and in the perfect crystal.", "columns": ["x from the core's middle (Å)", "y", "the clean site's volume (% over the crystal's)", "nearest atoms", "binding (eV)"], "rows": [[0.9, 1.1, 3.2, "4 Ga at 2.31–2.34 Å", 1.28], [-0.7, -1.4, 2.6, "5 Ga at 2.28–2.75 Å", 1.15], [1.9, -1.4, -1.8, "4 Ga at 2.26–2.31 Å", 0.52], [-9.1, -6.7, -0.1, "4 Ga at 2.25–2.26 Å", 0.0, "between the dislocations"]]}, "structures_in_r²SCAN": {"about": "Of the main states. Atoms are given in Å from the guest, with z along the line, and at the core y normal to (0001). The crystal's nearest neighbours are 1.95 Å apart. A Löwdin charge depends on its basis, and suits only a comparison of the two places.", "clean_core": {"period_ang": 3.18, "in_6.37_ang_of_line": {"rings_of_3_4_5_or_7_atoms": {}, "atoms_without_their_four_usual_neighbours": {}}, "shortest_and_longest_bonds_ang": {"Ga–N": [1.9, 2.14]}, "least_and_greatest_bond_angle_deg": [91, 130]}, "at_the_core": {"ang_from_the_core's_middle": 1.4, "clean_site's_Voronoi_volume_percent_over_the_crystal's": 3.2, "clean_site's_neighbours": {"Ga": 4}, "electron's_potential_energy_at_the_clean_site_over_the_far_atoms'_eV": 0.04, "nearest_atoms": "4 Ga at 2.31–2.34 Å", "ang_off_its_site": 0.09, "host_atoms_that_moved_over_0.3_bonds": 0, "Lowdin_charge_e": -0.2, "moment_added_to_the_cell_muB": 0.0, "atoms": ["As 0.00 0.00 0.00", "Ga 1.20 0.76 -1.83", "Ga 1.17 0.76 1.86", "Ga -2.02 0.77 0.88", "Ga 0.15 -2.19 -0.81", "N -2.84 0.01 -0.69", "Ga -1.67 0.68 -2.38", "N 1.14 -2.65 0.88", "Ga 0.13 -1.91 2.44", "N 1.12 2.68 -1.37", "Ga 0.12 3.22 0.32", "Ga -2.66 -1.88 -0.04", "N 0.11 0.02 -3.28", "N -1.76 2.69 0.71", "N 2.95 0.03 1.50", "N 0.08 0.03 3.31", "N -1.68 -2.61 -1.51", "N 2.97 0.03 -1.78", "N 1.09 2.69 1.91", "N -1.64 -2.54 1.71"]}, "in_the_perfect_crystal": {"nearest_atoms": "4 Ga at 2.25–2.26 Å", "ang_off_its_site": 0.03, "host_atoms_that_moved_over_0.3_bonds": 0, "Lowdin_charge_e": -0.2, "moment_added_to_the_cell_muB": 0.0, "relaxation_volume_from_the_cell's_pressure_ang3": 17.2, "atoms": ["As 0.00 0.00 0.00", "Ga 1.07 0.77 -1.83", "Ga 1.07 0.77 1.83", "Ga -2.12 0.77 0.00", "Ga 0.01 -2.26 0.00", "Ga 0.00 3.22 0.00", "N 0.01 0.03 3.27", "N 0.01 0.03 -3.27", "N -1.89 -2.66 0.00", "N 0.95 -2.67 -1.64", "N 0.96 -2.67 1.64", "N -2.85 0.03 -1.63", "N -2.85 0.03 1.63", "N 2.85 0.03 -1.65", "N 2.85 0.03 1.64", "N -1.89 2.70 0.00", "N 0.96 2.70 1.64", "N 0.96 2.70 -1.64"]}}, "run_times": ["r²SCAN relaxation of the host alone in the dipole's cell, with a search for lower electronic states, in our DFT code (576 atoms): 417 s on 32 vCPUs (AMD EPYC).", "a search of a defect's sites and shapes, with the learned potential PET-MAD, 2 runs (576 atoms): 242 to 278 s each on 16 vCPUs (Intel Xeon).", "r²SCAN relaxation of the defect in the dipole's cell, with a search for lower electronic states, in our DFT code, 17 runs (576 atoms): 30 to 95 s each on one H100.", "relaxations with a learned potential, and not DFT, 9 runs (576 atoms): 5 to 22 s each on one shared H100.", "r²SCAN relaxation of the host after the guest has left, in the dipole's cell, with a search for lower electronic states, in our DFT code, 4 runs (576 atoms): 39 to 47 s each on one H100.", "HSE06 single point of the defect in the dipole's cell, with a search for lower electronic states, in our DFT code, 4 runs (576 atoms): 73 to 76 s each on one H100.", "HSE06 single point of the host alone in the dipole's cell, with a search for lower electronic states, in our DFT code (576 atoms): 57 s on one H200.", "r²SCAN relaxation of carriers that the clean core traps, in the dipole's cell, with a search for lower electronic states, in our DFT code, 4 runs (576 atoms): 450 to 2,179 s each on 32 vCPUs (AMD EPYC, Intel Xeon).", "dielectric-dependent r²SCAN hybrid single point of the defect in the dipole's cell, with a search for lower electronic states, in our DFT code (576 atoms): 90 s on one H100.", "dielectric-dependent r²SCAN hybrid single point of the host alone in the dipole's cell, with a search for lower electronic states, in our DFT code (576 atoms): 71 s on one H200.", "r²SCAN relaxation of the host alone in the perfect supercell, with a search for lower electronic states, in our DFT code (576 atoms): 513 s on 32 vCPUs (AMD EPYC).", "r²SCAN relaxation of the defect in the perfect supercell, with a search for lower electronic states, in our DFT code, 5 runs (576 atoms): 30 to 197 s each on one H100.", "HSE06 single point of the defect in the perfect supercell, with a search for lower electronic states, in our DFT code, 2 runs (576 atoms): 74 to 89 s each on one H100.", "HSE06 single point of the host alone in the perfect supercell, with a search for lower electronic states, in our DFT code (576 atoms): 57 s on one H200.", "dielectric-dependent r²SCAN hybrid single point of the defect in the perfect supercell, with a search for lower electronic states, in our DFT code (576 atoms): 88 s on one H100.", "dielectric-dependent r²SCAN hybrid single point of the host alone in the perfect supercell, with a search for lower electronic states, in our DFT code (576 atoms): 70 s on one H200."]}